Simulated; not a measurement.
{"formula": "Ca2Ge2Si", "space_group": "C2/m", "property": "orbital make-up of the electronic states", "method": {"name": "r²SCAN, with Löwdin's projections of the states", "program": "our DFT code", "known_error": "In our tests on 61 crystals, our DFT code and VASP agreed within 0.05 eV on a centre and 1 point on a share nine times in ten, but another choice of orbitals often changes a share by 10 to 60% of itself, and typically moves a centre by 0.1 eV, or by 0.3 for an early metal's d and 0.7 for a metal's p."}, "notes": ["Our DFT code projects the states on free atoms' orbitals, made orthogonal by Löwdin's method, and our own script averages over energy, so counts and shares are approximate.", "A shell's centre is the mean energy of the middle 80% of its filled states, over all its element's atoms, and its marks are the means around their 10% and 90% points. Its count includes its share of the bonds, so a formally empty shell has one too.", "Energies are from the Fermi level, and states are counted down to −17 eV. A shell may have gaps between its marks, so its centre is a mean and needn't be a level. Weight in a distant band can pull a mark far out, and the centre too.", "Densities of states are of both spins, and are converged to about 5%, except beside narrow peaks and in dips. Those at the Fermi level are averaged over about 0.1 eV, so beside a steep edge they take in its tail.", "The rest of the states lies in shells that aren't named, such as most elements' outer s, or in no orbital, as between the atoms. Most metals' empty p shells aren't projected on, so their neighbours' counts and shares take in part of that weight.", "The empty d shell of Ca is projected on for the shares, and not for the counts.", "The d shell of Ca is wide enough to take in part of the neighbours' states, so its weight at the Fermi level can be too high."], "values": {"filled_shells": {"Ge 4s": {"electrons_per_atom": 1.5, "centre_eV": -8.68, "lower_mark_eV": -11.2, "upper_mark_eV": -3.8}, "Ge 4p": {"electrons_per_atom": 3.4, "centre_eV": -2.9, "lower_mark_eV": -7.0, "upper_mark_eV": -0.8}, "Si 3p": {"electrons_per_atom": 3.2, "centre_eV": -3.32, "lower_mark_eV": -8.3, "upper_mark_eV": -0.9}}, "states_at_the_fermi_level_per_eV_per_atom": 0.22, "mean_states_per_eV_per_atom_in_ranges_from_the_fermi_level": {"−1.5 to 0 eV": 0.38, "−0.3 to 0 eV": 0.24, "0 to 0.3 eV": 0.16, "0 to 1.5 eV": 0.36}, "shares_at_the_fermi_level_percent": {"Ge 4p": 39, "Ca 3d": 28, "Si 3p": 17, "Ge 4s": 5, "the rest": 10}, "states_at_the_fermi_level_per_eV_per_atom_of_its_element": {"Ca 3d": 0.15, "Ge 4s": 0.026, "Ge 4p": 0.21, "Si 3p": 0.19}}, "structure": {"cell": {"a": 11.423, "b": 4.319, "c": 10.253, "beta": 115.07}, "sites": [["Ca", "4i", 0.1053, 0, 0.4079], ["Ca", "4i", 0.2776, 0, 0.8401], ["Ge", "4i", 0.0723, 0, 0.9386], ["Ge", "4i", 0.3898, 0, 0.3839], ["Si", "4i", 0.4732, 0, 0.2002]], "relaxed_in": "r²SCAN", "starting_structure": "a calculated one from the Alexandria database"}, "ground_state": {"method": "r²SCAN", "program": "our DFT code", "energy_above_hull_meV_per_atom": 70, "magnetic_order": "none"}, "notes_on_the_results": {"notes": ["Within 1.5 eV of the Fermi level the density of states, per eV and atom and averaged over about 0.1 eV, is highest (0.56) at +1.10 eV. Within 1.5 eV of the Fermi level it is lowest (0.14) at +0.30 eV."]}, "run_times": {"this_property": ["Our DFT code, r²SCAN single point with density of states, 2 runs (10 atoms, 9×9×9 k-mesh, 17×17×17 k-mesh for the density of states): 94 to 97 s each on 16 vCPUs (AMD EPYC).", "Of these, the runs added for the analysis of the shells (methods run: r²SCAN) used 26 vCPU-minutes.", "Of these, the runs added for the analysis of the Fermi level (methods run: r²SCAN) used 25 vCPU-minutes.", "A calculation may also rest on runs that weren't added for it."]}}